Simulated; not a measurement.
{"formula": "ErMg2", "space_group": "P6_3/mmc", "property": "surface energy and work function", "of": {"face": "(0 0 0 1)", "termination": "half a plane of Mg, with Er at 1.82 Å beneath it as cut"}, "method": {"name": "r²SCAN on a slab", "program": "our DFT code", "known_error": "In our r²SCAN tests, work functions were 0.2 eV too low on average and up to 0.7 (37 faces of 16 crystals), and five elements' mean surface energies within 21% of measurement; compounds' are untested."}, "notes": ["The surface stress is rough: in our test on one face of a metal, it went from 0.8 to 1.9 N/m with the mesh and the thickness.", "The cut leaves half of one plane on each side, and a face that ends in a whole plane can have very different values.", "The cut breaks 28.9 Er–Mg (3.50 to 3.51 Å), 16.1 Mg–Mg (2.92 to 3.02 Å) and 3.2 Er–Er (3.64 Å) bonds per nm², for the two new faces together.", "The slab is bare and stoichiometric. A learned potential (PET-OMat) chose its cut and starting positions, from which r²SCAN relaxed it. A reconstruction may have been missed, and no other thickness was tried.", "The remaining notes are on the crystal's structure and ground state.", "Er is calculated as trivalent, with its 4f electrons held in the core, so their moment and levels are left out. Its PAW file is pslibrary's, regenerated with an added f projector that was set by agreement with VASP."], "values": {"surface_energy_J_per_m2": 1.1, "work_function_eV": 3.64, "tensile_surface_stress_averaged_over_directions_N_per_m": 1.2, "outer_atoms_move_out_from_slab_middle_A": {"Mg": -0.15}}, "structure": {"cell": {"a": 5.997, "c": 9.763}, "sites": [["Er", "4f", "1/3", "2/3", 0.0638], ["Mg", "2a", 0, 0, 0], ["Mg", "6h", 0.829, 0.658, 0.25]], "relaxed_in": "r²SCAN", "starting_structure": "a measured one from the Crystallography Open Database", "slab": {"atoms": 48, "thickness_A": 19.5, "surface_cell": {"a": 6.0, "b": 10.39, "gamma": 90.0}}}, "ground_state": {"method": "r²SCAN", "program": "our DFT code", "energy_above_hull_meV_per_atom": 0, "magnetic_order_without_4f_moments": "none"}, "notes_on_the_results": {"notes": ["Another cut of this face gives 1.03 J/m², as the mean of its two sides.", "Another cut of this face gives 1.12 J/m², as the mean of its two sides."]}, "run_times": {"this_property": ["The learned potential PET-OMat, first guess at the structure, which DFT may not use (12 atoms): 10 s on 4 vCPUs (AMD EPYC).", "The learned potential PET-OMat, screening and relaxations of candidate slabs, 3 runs (at most 112 atoms): from 46 s (1 face) to 4.9 min (12 faces) on 16 vCPUs (AMD EPYC), summing to 6.7 min.", "Our DFT code, r²SCAN relaxation in a fixed cell, 7 runs (cell with vacuum): from 39 s (24 atoms, 28 k-points, 5 steps) to 3.4 min (72 atoms, 14 k-points, 7 steps) on 16 vCPUs, summing to 13 min.", "Our DFT code, r²SCAN single point, 12 runs: from 14 s (12 atoms, 700 k-points) to 6.0 min (72 atoms, 30 k-points, cell with vacuum) on 16 vCPUs (Intel Xeon), summing to 27 min.", "Together these used 12 vCPU-hours.", "These runs were for 7 cuts of its faces together."]}}